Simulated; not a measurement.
{"formula": "ScInO3", "space_group": "Pnma", "property": "spin–orbit splittings at the band edges", "method": {"name": "r²SCAN with spin–orbit coupling", "program": "dft", "known_error": "In our tests on 11 semiconductors with no atom heavier than tellurium, r²SCAN's split-off energies were typically 5% under the measured ones (in Carrier and Wei, arXiv:cond-mat/0403409), while its gaps are usually too narrow, and its spin splittings have had only one test against measurement (Sakano et al., arXiv:1205.3005)."}, "notes": ["The bands, and so the gap, were made self-consistent with spin–orbit coupling, with no atom moved.", "The crystal has an inversion, which with time reversal keeps every level twofold, so no band's spins are split.", "The remaining notes are on the crystal's structure and ground state.", "The gap in r²SCAN is typically 20 to 30% too narrow, by our tests."], "caution": "The crystal's structure or ground state is in some doubt; see the notes after the results.", "structure": {"cell": {"a": 5.539, "b": 8.197, "c": 5.263}, "sites": [["Sc", "4c", 0.0527, 0.25, 0.4791], ["In", "4a", 0, 0, 0], ["O", "4c", 0.4036, 0.25, 0.6642], ["O", "8d", 0.1839, 0.5872, 0.6797]], "relaxed_in": "r²SCAN", "starting_structure": "a guess, made by putting other elements into a known structure and scaling its cell"}, "values": {"r²SCAN_gap_without_the_coupling_eV": 3.58, "r²SCAN_gap_with_the_coupling_eV": 3.57, "valence_top_at": "Γ", "conduction_bottom_at": "Γ", "valence_spin_splitting_meV": 0, "valence_spin_splitting_coefficient_α_eV_Å": 0, "conduction_spin_splitting_meV": 0, "conduction_spin_splitting_coefficient_α_eV_Å": 0}, "ground_state": {"method": "r²SCAN", "program": "dft", "energy_above_hull_meV_per_atom": 141, "magnetic_order": "none"}, "notes_on_the_results": {"notes": ["Without the coupling, neither edge is a threefold level that lies clear of the other bands, so no split-off energy is given.", "The remaining notes are on the crystal's structure and ground state.", "Another structure of this formula, one from OQMD in space group R-3, lies 103 meV per atom below the crystal."]}, "run_times": {"this_property": ["r²SCAN+SOC single point with band energies (20 atoms, 36 k-points, with a search for the band edges over many further k-points): 12 s on 16 vCPUs (AMD EPYC)."]}}